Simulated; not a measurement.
{"formula": "Sr3Cr2O7", "space_group": "Cmce", "property": "magnetic ground state among collinear orders", "method": {"name": "r²SCAN+U (U = 1 eV on Cr)", "program": "dft", "known_error": "On oxides and halides with a U in our tests, it told rightly whether a magnet has a net moment or is an antiferromagnet in 158 of 184, missed measured ordered moments by 0.3 μB on average, and gave an order to 10 of 11 that really have none. Its competing phases and elements may have used any of our builds. Put on one zero, their energies agreed within 0.13 meV per atom in nine of ten, but about one magnetic run in fifty ended in another state."}, "notes": ["The moments are spins alone, and a site's is that within a sphere whose radius is about 0.4 of its atom's shortest bond.", "With a U, an order of the d orbitals can distort a crystal far more than it really does."], "caution": "Some of these results are doubtful; see the notes after them.", "structure": {"cell": {"a": 19.941, "b": 5.431, "c": 5.431}, "sites": [["Sr", "4a", 0, 0, 0], ["Sr", "8d", 0.1824, 0, 0], ["Cr", "8d", 0.4036, 0, 0], ["O", "4b", 0.5, 0, 0], ["O", "8d", 0.3083, 0, 0], ["O", "16g", 0.0952, 0.2441, 0.2558]], "relaxed_in": "r²SCAN+U (U = 1 eV on Cr)", "starting_structure": "a calculated one, made by putting other elements into a structure from the Materials Project or the Crystallography Open Database and relaxing it with the learned potential PET-OMat"}, "values": {"magnetic_order": "antiferromagnetic", "kind_of_order_is_decided_in_this_method": true, "net_moment_μB_per_formula_unit": 0.0, "site_moments_μB": {"Cr": [1.63, -1.63]}, "list_of_orders_from_another_structure_or_filling": [{"order": "spins opposed in none of the Cr–Cr pairs at 3.81 Å, all at 3.86 Å, none at 6.66 Å and half at 6.68 Å", "energy_meV_per_magnetic_atom": -60}, {"order": "spins opposed in none of the Cr–Cr pairs at 3.81 Å, half at 3.86 Å, all at 6.66 Å and half at 6.68 Å", "energy_meV_per_magnetic_atom": -36}, {"order": "an order that has the ground state's share of opposed spins among its nearest pairs (spins opposed in all of the Cr–Cr pairs at 3.81 Å, all at 3.86 Å, all at 6.66 Å and half at 6.68 Å)", "energy_meV_per_magnetic_atom": -34}, {"order": "spins opposed in all of the Cr–Cr pairs at 3.81 Å, half at 3.86 Å, none at 6.66 Å and half at 6.68 Å", "energy_meV_per_magnetic_atom": -10.4}, {"order": "parallel spins", "energy_meV_per_magnetic_atom": 0}]}, "ground_state": {"method": "r²SCAN+U", "program": "dft", "energy_above_hull_meV_per_atom": 6}, "notes_on_the_results": {"notes": ["By their coarse meshes of k-points, the list's energies can be several meV off.", "The runs in the list of orders may have had another structure, spin state or filling of the orbitals than the ground state, so their energies needn't measure the coupling of its spins.", "The crystal's structure is within 0.1 Å of space group I4/mmm.", "The starting structure has space group I4/mmm with 12 atoms in the primitive cell.", "Spins are opposed in all of the Cr–Cr pairs at 3.84 Å and in none at 5.43 Å. The spins form (110) layers 1.0 to 1.6 Å apart, two up and two down. In the usual tetragonal axes of the undistorted crystal, they are (112) layers. The pairs that O bridges at over 140° are Cr–O–Cr at 3.84 Å (179 to 180°), all opposed.", "This is the lowest state found from 14 collinear starts and from another calculation's result. The list's distances and energies, per Cr, are from rougher runs with fewer k-points, on the structure to which parallel spins first relaxed. With the two compared states relaxed and with the full k-points, this state lies 53 meV per Cr below parallel spins. The two may differ in their structure, moments or orbitals as well as their order, so that needn't be a coupling of the spins, and the lead may be smaller. The pattern of the opposed spins is in doubt. The list leaves out further states.", "Parallel spins end 55 meV per Cr lower from a later start than from an earlier one, which may come from another structure, other moments or another filling of the orbitals.", "The electrons with a U may settle in several states, and this is the lowest that a search found in this cell. The orbitals with a U have less symmetry than the starting structure, and the atoms were free to follow.", "In our tests on oxides of tetravalent or pentavalent Cr, so narrow a gap in r²SCAN with a U was typically a quarter of HSE06's. So it may be several times too narrow, though the only one that we could set against measurement was too wide.", "The search for the ground state also went on from the structure and moments of another calculation of this crystal, which had ended lower than its usual starts, and whose times aren't counted here. That calculation began from its own structure, in space group Cmce, which may have been a measured one."]}}